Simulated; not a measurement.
{"formula": "Tl2IrBr2F4", "space_group": "C2/m", "property": "magnetic ground state among collinear orders", "method": {"name": "r²SCAN+rVV10", "program": "The DFT code, and the DFT code for spin–orbit coupling, in r²SCAN's locally collinear form", "known_error": "On insulators without a U in our tests, it told rightly whether a magnet has a net moment or is an antiferromagnet in 124 of 135, missed measured ordered moments by 0.4 μB on average, and gave an order to 9 of 22 that really have none. Its competing phases and elements may have used any of our builds. Put on one zero, their energies agreed within 0.13 meV per atom in nine of ten, but about one magnetic run in fifty ended in another state."}, "notes": ["The moments are spins alone, and a site's is that within a sphere whose radius is about 0.4 of its atom's shortest bond. That holds only a third to three quarters of a 4d or 5d ion's spin.", "The values with spin–orbit coupling rest on a further run, with no atom moved and the spins started along c. All the others leave it out.", "Without a U, the gap in r²SCAN+rVV10 of a compound with moments on an open d shell can be several times too narrow.", "The magnetic orders were compared without spin–orbit coupling, which is strong on Ir, and can change which is lowest."], "caution": "Some of these results are doubtful; see the notes after them.", "structure": {"cell": {"a": 11.644, "b": 6.371, "c": 5.015, "beta": 91.93}, "sites": [["Tl", "4i", 0.3707, 0, 0.2901], ["Ir", "2a", 0, 0, 0], ["Br", "4i", 0.1878, 0, 0.78], ["F", "8j", 0.0589, 0.2229, 0.2291]], "relaxed_in": "r²SCAN+rVV10", "starting_structure": "a calculated one from the Alexandria database"}, "values": {"magnetic_order": "ferromagnetic", "kind_of_order_is_decided_in_this_method": false, "net_moment_μB_per_formula_unit": 1.0, "magnetisation_T": 0.063, "site_moments_μB": {"Ir": 0.51, "F": 0.06}, "with_spin_orbit": {"sizes_of_spin_moments_μB": {"Ir": 0.34}, "net_spin_moment_μB_per_formula_unit": 0.66}, "without_it_on_the_same_k_points": {"sizes_of_spin_moments_μB": {"Ir": 0.51}, "net_spin_moment_μB_per_formula_unit": 1.0}, "list_of_orders": [{"order": "parallel spins", "energy_meV_per_magnetic_atom": 0}, {"order": "spins opposed in none of the Ir–Ir pairs at 5.01 Å, all at 6.37 Å and half at 6.64 Å", "energy_meV_per_magnetic_atom": 0.2}, {"order": "spins opposed in none of the Ir–Ir pairs at 5.01 Å, none at 6.37 Å and all at 6.64 Å", "energy_meV_per_magnetic_atom": 0.3}, {"order": "spins opposed in all of the Ir–Ir pairs at 5.01 Å, none at 6.37 Å and all at 6.64 Å", "energy_meV_per_magnetic_atom": 0.5}]}, "ground_state": {"method": "r²SCAN+rVV10", "program": "The DFT code, and the DFT code for spin–orbit coupling, in r²SCAN's locally collinear form", "energy_above_hull_meV_per_atom": 44}, "notes_on_the_results": {"notes": ["By their coarse meshes of k-points, the list's energies can be several meV off.", "The lowest orders that were compared lie within 1 meV per magnetic atom of each other, so in this method the crystal would order only below about 10 K, if at all, unless other pairs of spins couple more strongly.", "The magnetic order is undecided, since the lowest states are too close to rank with confidence. One of them has opposed spins and no net moment, and the values are for another.", "This is the lowest state found from 11 collinear starts. The list's distances and energies, per Ir, are from rougher runs with fewer k-points, on the structure relaxed from parallel spins. With the full k-points, and relaxed only where that promised a gain, the best other state lies 0.2 meV per Ir higher. The gap depends on the order: in r²SCAN+rVV10 and on the same k-points, another state, with opposed spins and no net moment, has a gap that is 0.10 eV wider. The list leaves out further states, from +0.6 up.", "The two runs' gaps are 0.48 eV with the coupling and 0.48 eV without it. The gap with the coupling is given as it stands, so its difference from the ground state's own gap includes the change of PAW data. The spins' common axis was held where it started, and another may be lower in energy.", "With spin–orbit coupling, Ir's spin density can point many ways within each atom, and r²SCAN has no unique form for that. The run with it takes the locally collinear form, which follows the spin's direction at each point. The gap and Ir's spin can depend strongly on that choice, and on the code. The projected form, which is the DFT code's default and takes only the spin along one axis, tends to give narrower gaps, and the multicollinear form wider ones. None is known to be the most accurate.", "The integral of the spin density's size, whatever its direction, is 1.07 μB per formula unit with the coupling and 1.09 without it."]}}